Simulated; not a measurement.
{"formula": "LaIrPtSi2", "space_group": "P4/nmm", "property": "band gap", "method": {"name": "HSE06, without phonons or spin–orbit coupling", "program": "dft", "known_error": "In our tests HSE06 closed several narrow gaps, of up to 0.3 eV, and an optical one of 0.75 eV. A zero can also be false where the real crystal has a lower symmetry."}, "structure": {"origin_choice": 2, "cell": {"a": 4.216, "c": 10.042}, "sites": [["La", "2c", 0.25, 0.25, 0.2557], ["Ir", "2a", 0.75, 0.25, 0], ["Pt", "2c", 0.25, 0.25, 0.6243], ["Si", "2b", 0.75, 0.25, 0.5], ["Si", "2c", 0.25, 0.25, 0.8758]], "relaxed_in": "r²SCAN", "starting_structure": "a guess, made by putting other elements into another crystal's structure, and relaxing or resizing it with learned potentials"}, "values": {"band_gap_eV": 0.0, "band_gap_with_spin_orbit_eV": null}, "ground_state": {"method": "r²SCAN", "program": "dft", "energy_above_hull_meV_per_atom": 0, "band_gap_eV": 0.0, "band_gap_with_spin_orbit_eV": 0.0, "magnetic_order": "none"}, "notes_on_the_results": {"notes": ["HSE06 with spin–orbit coupling wasn't run, since so plain a metal would have no gap with it either."]}, "run_times": {"this_property": ["HSE06 single point with band energies (10 atoms, 147 k-points, bands at 9 k-points): 27 s on 16 vCPUs (AMD EPYC)."]}}